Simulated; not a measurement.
{"material": "amorphous SiO₂/largely crystalline HfO₂ with an oxide layer of 75% W and 25% Mo", "family": "dipole layers between amorphous silica and largely crystalline hafnia", "design": {"dopant": "W", "codopant": "Mo", "share": 25}, "added_cations_1e14_per_cm2": {"Mo": 1.81, "W": 5.44}, "method": "Learned potentials made this structure. NEP89 quenched the two films, and PET-MAD relaxed them, and then, with every mass set to 25 u, melted the middle of the stack at 5000 K, held it at 3200 K for 4.5 ps, cooled it to 1400 K in 9 ps and then to 100 K, and relaxed it. r²SCAN at 500 eV (PAW, Γ point, dipole correction) then relaxed it for up to 12 steps, towards 0.12 eV/Å. Atoms tagged 0 stayed where the potentials put them, and those tagged 2 moved as one body. The undoped stacks' and crystalline oxides' values were calculated beforehand in the DFT code, with the same PAW files. A threshold shift is the vacuum step of a blank, which is the same stack with a layer of HfO₂, less this stack's.", "check_against_measurements": "This method missed its check: for six elements, differences between mean shifts were 0.32 V off, where 0.25 was allowed and predicting no change gives 0.44. That supports a large change's direction, and not its size. The other quantities are unchecked. No measured shift was compared for Mo. No measured shift was compared for W.", "limits": "There is no silicon channel, gate metal or fixed charge, and the layer was put at the interface by hand. The potentials have no explicit long-range electrostatics. PET-MAD's energies favour large dipoles more than r²SCAN's do, so it probably exaggerates differences between layers. The slab's free faces can set its gap. The melt's height is fixed by an assumed volume for each oxide, which the added thickness mostly repeats.", "note": "This is one small glass. Its step scatters from glass to glass by 0.6 to 1.2 V, depending on the layer, so only the mean of many is a prediction. A state's shares are as the DFT code divides it among the atoms, and another division would give other shares.", "zero_of_the_shifts": "The blank only adds HfO₂ to HfO₂, which should shift nothing, yet its vacuum step lies 0.26 ± 0.05 V from that of the stack with no layer, for an unknown cause. So the zero of these shifts is unsure by about that much, and those from the blank were mostly more negative than the measured ones. This layer's mean shift is negative from the blank and positive from the stack with no layer, so the calculation doesn't show which way it moves a threshold.", "threshold_shift_of_all_cells_V": {"mean": -0.197, "standard_error": 0.074, "cells": 125, "mean_from_the_stack_with_no_layer": 0.069}, "r2SCAN": {"vacuum_step_hafnia_less_silica_eV": 0.739, "slab_gap_eV": 1.031, "highest_filled_state_shares": {"O": 0.95, "Si": 0.0, "Hf": 0.05, "W": 0.0, "Mo": 0.0}, "lowest_empty_state_shares": {"O": 0.37, "Si": 0.02, "Hf": 0.0, "W": 0.03, "Mo": 0.58}, "threshold_shift_V": -1.193, "largest_force_left_eV_per_angstrom": 0.116, "dopants": {"Mo": {"effective_coordination_number": 4.93, "oxygen_bond_angstrom": 1.853, "share_of_its_oxygens_on_Si": 0.27, "share_of_its_oxygens_on_Hf": 0.45}, "W": {"effective_coordination_number": 4.52, "oxygen_bond_angstrom": 1.828, "share_of_its_oxygens_on_Si": 0.19, "share_of_its_oxygens_on_Hf": 0.5}}, "Si_O_Si_bridges": 43, "oxygens_on_one_Si": 10, "O_O_bonds": 0}, "structure_from_the_learned_potentials": {"cell_angstrom": [10.5, 10.5, 31.0], "elements": "O O Si Si Si O O O Si O O Si O O Si O Si O Si Si O O O O O Si O Si O O O O Si O Si Si O O Si O O O O Si O O O O O O Si O O Si O O O O O O Si O Si O Si Si O O O Si Si O O O O O O O Hf O O Hf O Hf O Hf Hf O Hf O Hf Hf O O Hf O O O Hf O O O O O O Hf O O Hf O O Hf O O Hf O Hf O Hf O Hf Hf Hf O Hf O Hf O O O Hf O O O O O O O O O Hf O O Hf O O O O O O W O O O O O O O O O W O O W Mo O O Mo O O W W O O O W", "tags": "11100011100110011011101000011110000000100010011110101111001111101011100022111121112122111221121122212221122111211111211112212211121212112211111211111111111111111111111111111111", "positions_angstrom": [[5.363, 7.678, 12.532], [10.448, 1.296, 9.363], [0.814, 5.643, 11.133], [5.177, 0.056, 6.933], [10.236, 8.836, 7.319], [8.065, 0.122, 8.632], [5.195, 5.907, 10.515], [1.746, 10.21, 10.424], [9.485, 9.919, 12.515], [1.141, 4.42, 7.712], [4.697, 5.555, 5.752], [3.034, 3.635, 10.535], [0.423, 9.348, 12.749], [2.021, 5.082, 5.348], [1.091, 3.98, 6.146], [4.27, 6.696, 15.026], [3.057, 9.452, 10.982], [6.965, 6.523, 6.896], [9.44, 0.022, 9.498], [5.615, 4.508, 9.744], [1.246, 6.258, 9.674], [5.476, 10.496, 8.496], [8.196, 6.628, 9.38], [4.266, 1.364, 6.534], [8.49, 2.088, 6.903], [3.159, 6.142, 5.878], [2.283, 10.496, 5.562], [5.107, 9.746, 9.861], [1.986, 4.518, 11.48], [2.262, 2.235, 10.427], [7.206, 4.275, 10.127], [9.384, 10.019, 6.523], [2.674, 8.983, 6.076], [4.204, 9.258, 6.653], [2.622, 1.268, 6.546], [8.585, 3.684, 6.559], [8.774, 4.814, 7.74], [2.877, 6.382, 7.465], [1.544, 1.087, 9.573], [6.706, 0.15, 6.326], [2.934, 7.616, 5.194], [1.292, 8.655, 6.907], [7.542, 8.146, 18.377], [8.154, 0.487, 7.054], [1.854, 2.555, 5.967], [0.88, 6.77, 12.286], [3.134, 4.478, 9.174], [3.885, 8.623, 9.796], [4.676, 3.415, 10.607], [9.471, 7.399, 7.126], [5.745, 6.167, 12.011], [7.084, 4.106, 5.968], [4.597, 2.039, 18.832], [1.377, 8.091, 13.066], [6.461, 9.171, 10.601], [7.382, 6.12, 11.9], [10.009, 3.853, 5.713], [5.543, 4.683, 8.116], [1.293, 7.859, 14.668], [9.752, 5.156, 10.99], [8.199, 5.51, 10.593], [5.14, 4.143, 15.513], [1.425, 7.638, 16.29], [2.164, 1.002, 8.106], [4.317, 5.147, 14.532], [2.068, 5.464, 8.528], [2.745, 8.589, 12.317], [4.287, 0.068, 11.051], [5.051, 5.153, 13.08], [8.352, 6.4, 7.758], [6.032, 5.204, 6.642], [10.206, 9.215, 8.899], [9.429, 3.33, 24.161], [1.923, 10.19, 23.543], [7.804, 0.926, 21.943], [0.021, 4.08, 19.752], [0.584, 8.366, 21.463], [3.175, 8.488, 22.026], [3.366, 8.591, 23.991], [10.142, 2.095, 21.899], [7.649, 4.39, 22.232], [3.816, 8.412, 18.63], [10.008, 8.674, 25.806], [5.931, 3.607, 22.92], [1.954, 1.595, 25.468], [3.135, 1.554, 23.805], [0.026, 8.645, 19.48], [5.07, 5.684, 22.971], [6.76, 6.197, 18.22], [4.183, 3.372, 23.957], [8.74, 1.411, 23.957], [1.847, 10.1, 21.437], [2.017, 5.87, 19.372], [6.864, 4.746, 24.702], [6.116, 0.111, 22.948], [8.102, 3.056, 19.883], [9.82, 7.024, 23.92], [7.266, 7.737, 25.732], [5.991, 6.61, 24.781], [4.23, 9.454, 14.872], [9.934, 10.165, 23.666], [1.559, 3.546, 23.668], [2.035, 8.642, 25.621], [4.951, 1.658, 22.122], [6.805, 0.43, 19.17], [0.68, 6.917, 25.381], [1.777, 6.806, 23.682], [2.317, 1.711, 21.938], [8.684, 4.903, 20.6], [10.083, 5.014, 22.096], [1.946, 5.021, 25.69], [0.313, 5.513, 18.39], [5.344, 8.579, 19.914], [8.524, 5.082, 18.171], [9.11, 1.227, 20.439], [4.652, 6.591, 18.21], [8.774, 5.234, 23.922], [6.604, 2.366, 17.134], [1.003, 3.546, 21.595], [9.879, 6.708, 19.728], [2.045, 6.913, 21.322], [3.077, 5.167, 23.982], [0.566, 3.379, 25.362], [6.824, 9.099, 21.621], [8.436, 8.533, 24.328], [9.95, 1.414, 25.649], [5.768, 7.221, 21.729], [2.449, 5.037, 21.956], [3.369, 10.352, 17.936], [7.433, 10.327, 24.325], [3.928, 4.974, 19.438], [9.97, 5.204, 25.702], [0.707, 2.773, 14.458], [5.45, 8.382, 23.544], [7.448, 6.941, 23.207], [4.066, 6.586, 20.694], [3.996, 6.757, 25.043], [4.362, 0.014, 24.229], [2.113, 8.493, 19.635], [6.988, 6.251, 20.308], [8.411, 2.933, 17.853], [6.762, 2.09, 23.905], [8.853, 9.555, 20.186], [0.742, 10.264, 25.255], [1.538, 5.994, 16.517], [2.801, 8.336, 16.722], [2.762, 4.634, 14.519], [4.892, 3.734, 20.896], [1.722, 0.21, 15.585], [5.389, 8.933, 17.1], [5.524, 7.992, 15.602], [8.418, 8.691, 12.642], [9.13, 0.003, 11.075], [8.79, 3.253, 12.932], [3.396, 3.982, 17.579], [9.354, 1.394, 18.371], [2.575, 3.198, 20.01], [0.293, 7.903, 17.445], [8.614, 2.695, 15.641], [0.204, 3.928, 16.893], [4.915, 3.079, 17.064], [9.223, 0.526, 13.674], [6.712, 8.688, 14.496], [7.07, 9.316, 19.685], [3.918, 2.035, 20.479], [0.51, 0.142, 20.093], [10.398, 5.318, 14.473], [6.636, 9.061, 12.467], [6.297, 0.134, 12.891], [3.594, 0.224, 20.452], [1.061, 4.477, 15.363], [9.451, 2.295, 14.165], [4.111, 1.647, 16.111], [6.622, 6.68, 16.219], [5.748, 4.387, 18.328], [3.316, 10.424, 16.14]]}, "structure_after_r2SCAN": {"cell_angstrom": [10.5, 10.5, 31.0], "elements": "O O Si Si Si O O O Si O O Si O O Si O Si O Si Si O O O O O Si O Si O O O O Si O Si Si O O Si O O O O Si O O O O O O Si O O Si O O O O O O Si O Si O Si Si O O O Si Si O O O O O O O Hf O O Hf O Hf O Hf Hf O Hf O Hf Hf O O Hf O O O Hf O O O O O O Hf O O Hf O O Hf O O Hf O Hf O Hf O Hf Hf Hf O Hf O Hf O O O Hf O O O O O O O O O Hf O O Hf O O O O O O W O O O O O O O O O W O O W Mo O O Mo O O W W O O O W", "tags": "11100011100110011011101000011110000000100010011110101111001111101011100022111121112122111221121122212221122111211111211112212211121212112211111211111111111111111111111111111111", "positions_angstrom": [[5.31, 7.657, 12.437], [10.446, 1.305, 9.333], [0.844, 5.679, 11.134], [5.177, 0.056, 6.933], [10.236, 8.836, 7.319], [8.065, 0.122, 8.632], [5.206, 5.893, 10.482], [1.756, 10.229, 10.416], [9.516, 9.904, 12.532], [1.141, 4.42, 7.712], [4.697, 5.555, 5.752], [3.046, 3.641, 10.527], [0.456, 9.347, 12.815], [2.021, 5.082, 5.348], [1.091, 3.98, 6.146], [4.45, 6.536, 15.043], [3.091, 9.496, 10.958], [6.965, 6.523, 6.896], [9.446, 0.026, 9.502], [5.638, 4.497, 9.742], [1.262, 6.275, 9.661], [5.476, 10.496, 8.496], [8.195, 6.643, 9.365], [4.266, 1.364, 6.534], [8.49, 2.088, 6.903], [3.159, 6.142, 5.878], [2.283, 10.496, 5.562], [5.157, 9.735, 9.876], [2.007, 4.541, 11.469], [2.246, 2.256, 10.423], [7.234, 4.288, 10.132], [9.384, 10.019, 6.523], [2.674, 8.983, 6.076], [4.204, 9.258, 6.653], [2.622, 1.268, 6.546], [8.585, 3.684, 6.559], [8.774, 4.814, 7.74], [2.877, 6.382, 7.465], [1.539, 1.1, 9.571], [6.706, 0.15, 6.326], [2.934, 7.616, 5.194], [1.292, 8.655, 6.907], [7.887, 8.217, 18.282], [8.154, 0.487, 7.054], [1.854, 2.555, 5.967], [0.956, 6.818, 12.262], [3.129, 4.471, 9.158], [3.903, 8.644, 9.785], [4.685, 3.401, 10.577], [9.471, 7.399, 7.126], [5.754, 6.164, 11.98], [7.084, 4.106, 5.968], [4.944, 2.066, 18.781], [1.468, 8.124, 13.062], [6.481, 9.144, 10.614], [7.395, 6.171, 11.872], [10.009, 3.853, 5.713], [5.543, 4.683, 8.116], [1.54, 7.86, 14.651], [9.774, 5.226, 10.981], [8.217, 5.539, 10.59], [5.471, 4.057, 15.458], [1.774, 7.589, 16.242], [2.164, 1.002, 8.106], [4.558, 4.998, 14.528], [2.068, 5.464, 8.528], [2.799, 8.661, 12.304], [4.315, 0.111, 11.012], [5.174, 5.074, 13.027], [8.352, 6.4, 7.758], [6.032, 5.204, 6.642], [10.206, 9.215, 8.899], [9.798, 3.441, 24.077], [2.293, 10.301, 23.458], [8.153, 1.038, 21.847], [0.375, 4.176, 19.676], [0.874, 8.481, 21.425], [3.511, 8.55, 21.956], [3.735, 8.702, 23.907], [10.511, 2.209, 21.814], [8.017, 4.485, 22.142], [4.124, 8.346, 18.683], [10.377, 8.785, 25.722], [6.31, 3.704, 22.871], [2.323, 1.706, 25.383], [3.504, 1.665, 23.72], [0.34, 8.735, 19.446], [5.416, 5.812, 22.866], [7.097, 6.238, 18.166], [4.552, 3.483, 23.873], [9.11, 1.522, 23.872], [2.186, 10.197, 21.37], [2.346, 5.981, 19.251], [7.234, 4.857, 24.617], [6.488, 0.197, 22.868], [8.502, 3.156, 19.772], [10.189, 7.135, 23.836], [7.636, 7.848, 25.648], [6.36, 6.721, 24.696], [4.449, 9.427, 14.872], [10.304, 10.276, 23.582], [1.928, 3.657, 23.583], [2.404, 8.753, 25.537], [5.305, 1.755, 22.075], [7.111, 0.503, 19.041], [1.05, 7.028, 25.297], [2.147, 6.917, 23.598], [2.678, 1.836, 21.847], [9.043, 5.012, 20.528], [10.466, 5.146, 22.011], [2.316, 5.132, 25.606], [0.634, 5.616, 18.306], [5.692, 8.69, 19.854], [8.872, 5.202, 18.111], [9.467, 1.341, 20.366], [4.988, 6.634, 18.04], [9.143, 5.345, 23.838], [7.006, 2.491, 17.127], [1.369, 3.661, 21.512], [10.228, 6.791, 19.686], [2.325, 7.014, 21.276], [3.447, 5.278, 23.898], [0.935, 3.49, 25.277], [7.189, 9.194, 21.527], [8.806, 8.644, 24.243], [10.319, 1.524, 25.565], [6.11, 7.341, 21.645], [2.848, 5.137, 21.822], [3.579, 10.295, 17.989], [7.803, 10.438, 24.241], [4.214, 5.02, 19.387], [10.34, 5.315, 25.618], [0.918, 2.671, 14.439], [5.82, 8.493, 23.46], [7.808, 7.05, 23.118], [4.368, 6.754, 20.487], [4.365, 6.868, 24.958], [4.731, 0.125, 24.145], [2.387, 8.564, 19.624], [7.323, 6.356, 20.234], [8.868, 3.029, 17.754], [7.137, 2.198, 23.834], [9.176, 9.686, 20.093], [1.111, 10.374, 25.171], [1.826, 5.933, 16.408], [3.181, 8.233, 16.686], [3.017, 4.435, 14.503], [5.21, 3.799, 20.827], [2.043, 0.234, 15.666], [5.617, 9.011, 17.109], [5.577, 7.897, 15.707], [8.468, 8.672, 12.609], [9.203, 0.007, 11.084], [9.125, 3.221, 12.756], [3.765, 4.043, 17.526], [9.696, 1.434, 18.27], [2.916, 3.271, 19.912], [0.658, 7.863, 17.404], [8.819, 2.853, 15.487], [0.42, 3.916, 16.857], [5.278, 3.067, 17.104], [9.25, 0.52, 13.683], [6.688, 8.469, 14.399], [7.41, 9.406, 19.574], [4.252, 2.105, 20.454], [0.855, 0.237, 20.033], [10.7, 5.242, 14.366], [6.659, 8.986, 12.525], [6.323, 0.074, 12.881], [3.968, 0.293, 20.468], [1.31, 4.385, 15.31], [9.65, 2.29, 14.072], [4.489, 1.602, 16.147], [6.902, 6.752, 16.177], [6.072, 4.448, 18.329], [3.639, 10.43, 16.203]]}, "run_times": ["melt and quench of 2 cells with the learned potential PET-MAD, 64 runs (176 atoms): 2,081 to 5,469 s each on 4 vCPUs (AMD EPYC, Intel Xeon).", "r²SCAN relaxation, 127 runs (176 atoms): 154 to 815 s each on 16 vCPUs (AMD EPYC, Intel Xeon).", "HSE06 single point, 4 runs (176 atoms): 682 to 804 s each on 16 vCPUs (AMD EPYC, Intel Xeon)."]}